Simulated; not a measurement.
{"formula": "MgPt6In", "space_group": "P4/mmm", "property": "electric field gradients and quadrupole couplings", "method": {"name": "r²SCAN", "program": "dft", "known_error": "These runs use's own PAW data, which differ from the ground state's."}, "notes": ["The gradients are for atoms at rest. Vzz is the tensor's principal value of largest size. A coupling is the size of eQVzz/h, for the isotope's tabulated quadrupole moment Q (Stone, IAEA, INDC(NDS)-0833, 2021). A site's number counts its element's sites in the structure's order.", "Spin–orbit coupling is left out, which can move the gradients at and beside Pt and In. In our tests it moved some heavy elements' by next to nothing, and Bi's in Bi₂Se₃ by over half."], "caution": "Some of these results are doubtful; see the notes after them.", "structure": {"cell": {"a": 3.966, "c": 7.967}, "sites": [["Mg", "1a", 0, 0, 0], ["Pt", "1c", 0.5, 0.5, 0], ["Pt", "1d", 0.5, 0.5, 0.5], ["Pt", "4i", 0, 0.5, 0.2433], ["In", "1b", 0, 0, 0.5]], "relaxed_in": "r²SCAN", "starting_structure": "a calculated one from the Alexandria database"}, "values": {"sites": {"Mg": {"Vzz_1e21_V_per_m2": -0.09, "asymmetry": 0.0, "isotope": "25Mg", "quadrupole_coupling_size_MHz": 0.435, "highest_NQR_line_MHz": 0.131}, "Pt1": {"Vzz_1e21_V_per_m2": -7.63, "asymmetry": 0.0, "Vzz_axis": "along c"}, "Pt2": {"Vzz_1e21_V_per_m2": -7.85, "asymmetry": 0.0, "Vzz_axis": "along c"}, "Pt3": {"Vzz_1e21_V_per_m2": -7.57, "asymmetry": 0.05, "Vzz_axis": "at right angles to c"}, "In": {"Vzz_1e21_V_per_m2": 1.08, "asymmetry": 0.0, "isotope": "115In", "quadrupole_coupling_size_MHz": 20.1, "highest_NQR_line_MHz": 3.36}}}, "ground_state": {"method": "r²SCAN", "program": "dft", "energy_above_hull_meV_per_atom": 2, "magnetic_order": "none"}, "notes_on_the_results": {"notes": ["By Löwdin's projections in the DFT code, Pt1's d orbitals hold 9.05 electrons, and dxy + dx²−y² − (dxz + dyz)/2 − dz² is +0.15, with z along the axis of Vzz; Pt2's d orbitals hold 9.04 electrons, and dxy + dx²−y² − (dxz + dyz)/2 − dz² is +0.05, with z along the axis of Vzz; Pt3's d orbitals hold 9.05 electrons, and dxy + dx²−y² − (dxz + dyz)/2 − dz² is +0.11, with z along the axis of Vzz. These counts move charge from anions to cations, so they compare only between sites with like neighbours, and to about 0.03 electron. A positive imbalance makes Vzz more positive, but uneven p orbitals, which aren't counted, often outweigh it.", "The gradient at Pt1, Pt2 and Pt3 is what is left of large parts that cancel.", "At Mg and In, a coarser mesh of k-points may change the gradient by up to a quarter, or by 0.04 × 10²¹ V/m² where it is small.", "We haven't compared a gradient at Pt1, Pt2 and Pt3 with measurement, so the known error doesn't cover it."]}, "run_times": {"this_property": ["r²SCAN single point with electric field gradients (8 atoms, 3,150 k-points): 58 s on 4 vCPUs (Intel Xeon).", "r²SCAN single point with electric field gradients on a coarser k-mesh as a check (8 atoms, 1,440 k-points): 37 s on 4 vCPUs (Intel Xeon).", "r²SCAN single point (8 atoms, 810 k-points): 22 s on 4 vCPUs (AMD EPYC).", "Together these used 7.8 vCPU-minutes."]}}